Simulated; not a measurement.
{"formula": "Nb5Ir4Au", "space_group": "P4/mmm", "property": "relaxed structure and formation energy", "method": {"name": "r²SCAN", "program": "dft", "known_error": "On alloys and other crystals with few anions or none in our tests, it missed measured formation enthalpies by 0.05 eV per atom and volumes by 1.5% on average. Its competing phases and elements may have used any of our builds. Put on one zero, their energies agreed within 0.13 meV per atom in nine of ten, but about one magnetic run in fifty ended in another state."}, "notes": ["A learned potential took the relaxation's first steps, and DFT finished it. No distortion of lower symmetry was looked for, except any that an order of spins or orbitals brings, so the crystal may be unstable against one.", "The values with spin–orbit coupling rest on a further run, with no atom moved. All the others leave it out.", "The hull is built from a list of measured and predicted phases of these elements, in the same method. Most of those were relaxed by a learned potential and then loosely by DFT, which in a few left the potential's cell as it was.", "In our tests the cohesive energies of 22 transition metals missed by 0.4 eV per atom on average, and a compound carries its elements' errors in proportion.", "The states at the Fermi level are averaged over about 0.1 eV.", "A label such as Nb1 counts that element's sites, in the structure's order.", "The formation energy is relative to bcc Nb, fcc Ir and fcc Au.", "Our list of phases has no other structure of this formula, so none was compared."], "values": {"formation_energy_eV_per_atom": -0.508, "energy_above_hull_meV_per_atom": 9, "cohesive_energy_eV_per_atom": 6.92, "band_gap_eV": 0.0, "states_at_fermi_level_per_eV_per_atom": 0.77, "unenhanced_sommerfeld_coefficient_mJ_per_K2_per_mol_of_atoms": 1.82, "density_g_per_cm3": 14.71, "volume_Å3_per_atom": 16.15, "magnetic_order": "none", "formation_energy_with_spin_orbit_eV_per_atom": -0.514, "band_gap_with_spin_orbit_eV": 0.0, "states_at_fermi_level_with_spin_orbit_per_eV_per_atom": 0.76, "dimensions_of_bonding": 3, "is_polar": false, "nearest_neighbours_Å": {"Nb–Ir": 2.77, "Au–Au": 2.86}, "neighbours": {"Nb1": "8 Ir at 2.79 Å and 4 Nb at 2.86 Å [cuboctahedron]", "Nb2": "8 Ir at 2.81 Å and 4 Nb at 2.86 Å [cuboctahedron]", "Nb3": "4 Ir at 2.77 Å, 4 Nb at 2.86 Å and 4 Au at 2.97 Å [cuboctahedron]", "Ir1": "8 Nb (4 at 2.79 and 4 at 2.81 Å) and 4 Ir at 2.86 Å [cuboctahedron]", "Ir2": "8 Nb (4 at 2.77 and 4 at 2.81 Å) and 4 Ir at 2.86 Å [cuboctahedron]", "Au": "4 Au at 2.86 Å and 8 Nb at 2.97 Å [cuboctahedron]"}, "lowest_mixture_of_other_formulas": [{"formula": "NbIr", "space_group": "Cmcm", "share_of_atoms": 0.75, "formation_energy_eV_per_atom": -0.59}, {"formula": "NbAu2", "space_group": "P6/mmm", "share_of_atoms": 0.15, "formation_energy_eV_per_atom": -0.168, "structure_is_from": "the Materials Project"}, {"formula": "Nb3Ir", "space_group": "Pm-3n", "share_of_atoms": 0.1, "formation_energy_eV_per_atom": -0.487, "structure_is_from": "the Materials Project"}], "energy_above_that_mixture_meV_per_atom": 9}, "structure": {"cell": {"a": 2.858, "c": 19.777}, "sites": [["Nb", "1a", 0, 0, 0], ["Nb", "2g", 0, 0, 0.1958], ["Nb", "2g", 0, 0, 0.3902], ["Ir", "2h", 0.5, 0.5, 0.0972], ["Ir", "2h", 0.5, 0.5, 0.2946], ["Au", "1d", 0.5, 0.5, 0.5]], "relaxed_in": "r²SCAN", "before_relaxation": {"source": "a calculated one from the Alexandria database", "space_group": "P4/mmm", "cell": {"a": 2.866, "c": 20.067}, "sites": [["Nb", "1a", 0, 0, 0], ["Nb", "2g", 0, 0, 0.1956], ["Nb", "2g", 0, 0, 0.389], ["Ir", "2h", 0.5, 0.5, 0.0971], ["Ir", "2h", 0.5, 0.5, 0.2943], ["Au", "1d", 0.5, 0.5, 0.5]]}}, "notes_on_the_results": {"notes": ["No lower state came from starting with parallel or opposed spins. The first, coarse run had moments, which died in the relaxation."]}, "run_times": {"relaxation_and_ground_state": ["The learned potential PET-MAD, first guess at the structure, which DFT may not use (10 atoms): 11 s on 4 vCPUs (AMD EPYC).", "r²SCAN single point, 20 runs: from 9 s (10 atoms, 242 k-points, light settings) to 32 s (20 atoms, 98 k-points, spin-polarised, light settings) on 4 vCPUs (AMD EPYC), summing to 5.7 min.", "r²SCAN single point, 2 runs (20 atoms, 121 k-points, spin-polarised, light settings): 13 to 18 s each on 16 vCPUs (AMD EPYC).", "r²SCAN relaxation, 3 runs (10 atoms): from 13 s (576 k-points, 4 steps) to 16 s (242 k-points, spin-polarised, 5 steps) on 16 vCPUs, summing to 43 s.", "r²SCAN single point with band energies (10 atoms, 288 k-points, bands at 155 k-points): 10 s on 16 vCPUs (AMD EPYC).", "r²SCAN single point with density of states (10 atoms, 98 k-points, 784-point k-mesh for the density of states): 19 s on 4 vCPUs (AMD EPYC).", "r²SCAN+SOC single point with density of states (10 atoms, 98 k-points, 784-point k-mesh for the density of states): 18 s on 16 vCPUs (AMD EPYC).", "Together these used 52 vCPU-minutes."]}}